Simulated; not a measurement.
{"formula": "SrMnRhAs2", "space_group": "I-4m2", "property": "magnetic ground state among collinear orders", "method": {"name": "r²SCAN", "program": "dft", "known_error": "On metals of V to Ni other than oxides and halides in our tests, it told rightly whether a magnet has a net moment or is an antiferromagnet in 82 of 96, made strong magnets' net moments 14% too large on average, and gave moments to 13 of 22 that have no magnetic order. Its competing phases and elements may have used any of our builds. Put on one zero, their energies agreed within 0.13 meV per atom in nine of ten, but about one magnetic run in fifty ended in another state."}, "notes": ["The moments are spins alone, and a site's is that within a sphere whose radius is about 0.4 of its atom's shortest bond.", "Plain r²SCAN's moments in the antiferromagnetic metals that we tested were about right where the measured ones are large, but 1 to 2 μB too high where those are about 2 μB or less. Plain r²SCAN also gives moments, small or large, to many metals that have no magnetic order."], "caution": "Some of these results are doubtful; see the notes after them.", "structure": {"cell": {"a": 4.063, "c": 12.236}, "sites": [["Sr", "2a", 0, 0, 0], ["Mn", "2c", 0, 0.5, 0.25], ["Rh", "2d", 0, 0.5, 0.75], ["As", "4e", 0, 0, 0.3671]], "relaxed_in": "r²SCAN", "starting_structure": "a calculated one from the Alexandria database"}, "values": {"magnetic_order": "antiferromagnetic", "kind_of_order_is_decided_in_this_method": true, "net_moment_μB_per_formula_unit": 0.0, "site_moments_μB": {"Mn": [3.59, -3.59], "As": [0.08, -0.08, 0.0]}, "list_of_orders": [{"order": "the ground state's order (spins opposed in half of the Mn–Mn pairs at 4.09 Å and half at 6.74 Å)", "energy_meV_per_magnetic_atom": -114}, {"order": "spins opposed in all of the Mn–Mn pairs at 4.09 Å and half at 6.74 Å", "energy_meV_per_magnetic_atom": -83}, {"order": "spins opposed in none of the Mn–Mn pairs at 4.09 Å and all at 6.74 Å", "energy_meV_per_magnetic_atom": -25}, {"order": "parallel spins", "energy_meV_per_magnetic_atom": 0}]}, "ground_state": {"method": "r²SCAN", "program": "dft", "energy_above_hull_meV_per_atom": 61}, "notes_on_the_results": {"notes": ["By their coarse meshes of k-points, the list's energies can be several meV off.", "Spins are opposed in half of the Mn–Mn pairs at 4.06 Å and in all at 5.75 Å. The spins form alternating (101) layers, 3.9 Å apart.", "This is the lowest state found from four collinear starts. The list's distances and energies, per Mn, are from rougher runs with fewer k-points, on the structure relaxed from parallel spins. With the two compared states relaxed and with the full k-points, this state lies 125 meV per Mn below parallel spins.", "In its magnetic order, a distortion strains the crystal by up to 0.4% and shifts atoms by up to 0.02 Å, which is averaged out in the structure that is given."]}}